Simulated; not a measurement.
{"formula": "Na3Li3MgI8", "space_group": "R-3m", "property": "electric field gradients and quadrupole couplings", "method": {"name": "r²SCAN+rVV10", "program": "dft", "known_error": "In our tests on 74 crystals, 83 quadrupole couplings of various elements lay typically 10% from the measured ones, and within 25% four times in five, though small ones can be far off."}, "notes": ["The gradients are for atoms at rest. Vzz is the tensor's principal value of largest size. A coupling is the size of eQVzz/h, for the isotope's tabulated quadrupole moment Q (Stone, IAEA, INDC(NDS)-0833, 2021). A site's number counts its element's sites in the structure's order.", "Spin–orbit coupling is left out, which can move the gradients at and beside I. In our tests it moved some heavy elements' by next to nothing, and Bi's in Bi₂Se₃ by over half.", "The remaining notes are on the crystal's structure and ground state.", "The gap of a halide in r²SCAN+rVV10 is typically 25 to 35% too narrow, by our tests.", "With spin–orbit coupling a gap in r²SCAN+rVV10 is usually too narrow, so it needn't be nearer the real one than the gap without."], "values": {"sites": {"Na": {"Vzz_1e21_V_per_m2": -0.133, "asymmetry": 0.03, "isotope": "23Na", "quadrupole_coupling_size_MHz": 0.334, "highest_NQR_line_MHz": 0.167}, "Li": {"Vzz_1e21_V_per_m2": 0.0}, "Mg": {"Vzz_1e21_V_per_m2": 0.08, "asymmetry": 0.0, "isotope": "25Mg", "quadrupole_coupling_size_MHz": 0.387, "highest_NQR_line_MHz": 0.116}, "I1": {"Vzz_1e21_V_per_m2": 1.84, "asymmetry": 0.0, "Vzz_axis": "along c", "isotope": "127I", "quadrupole_coupling_size_MHz": 30.6, "highest_NQR_line_MHz": 9.19}, "I2": {"Vzz_1e21_V_per_m2": 6.25, "asymmetry": 0.28, "Vzz_axis": "towards a neighbouring Mg", "isotope": "127I", "quadrupole_coupling_size_MHz": 104, "highest_NQR_line_MHz": 30.7}}}, "structure": {"cell": {"a": 8.608, "c": 21.734}, "sites": [["Na", "9d", 0.5, 0, 0.5], ["Li", "9e", 0.5, 0, 0], ["Mg", "3a", 0, 0, 0], ["I", "6c", 0, 0, 0.2558], ["I", "18h", 0.1641, 0.8359, 0.0762]], "relaxed_in": "r²SCAN+rVV10", "starting_structure": "a calculated one from the Alexandria database"}, "ground_state": {"method": "r²SCAN+rVV10", "program": "dft", "energy_above_hull_meV_per_atom": 8, "magnetic_order": "none"}, "notes_on_the_results": {"notes": ["By Löwdin's projections, I1's p orbital along the axis of Vzz holds 1.90 electrons, and the two across it 1.90 each on average; I2's p orbital along the axis of Vzz holds 1.88 electrons, and the two across it 1.90 each on average. These counts move charge from anions to cations, so they compare only between sites with like neighbours, and to about 0.03 electron. In our tests an imbalance of under 0.2 electron followed the gradient poorly.", "At Li, Vzz is under 0.005 in size, and is counted as zero."]}, "run_times": {"this_property": ["r²SCAN+rVV10 single point with electric field gradients (15 atoms, 108 k-points): 41 s on 4 vCPUs (Intel Xeon).", "r²SCAN+rVV10 single point (15 atoms, 108 k-points): 36 s on 4 vCPUs (Intel Xeon).", "Together these used 5.1 vCPU-minutes."]}}